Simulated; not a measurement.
{"material": "amorphous Al₅₀Si₅₀ oxynitride with 38% N", "nominal_atomic_percent": {"Al": 20.24, "N": 22.62, "O": 36.9, "Si": 20.24}, "how_its_cells_were_made": "The learned potential PET-MAD-S 1.6 cooled 6 melts of about 100 atoms (starting temperature 3800 to 4200 K) at 83 to 92 K/ps, with its pressure corrected to DFT's, to 45% of their starting temperature, and then to 300 K in a few ps. VASP, in r²SCAN+rVV10 without spin, then relaxed each glass's atoms and volume at 0 K. Springs kept the hot anions from pairing. So fast a quench leaves more disorder than a real glass has, and the composition may really crystallise or unmix.", "cell": "Number 5 of 6. One cell's values scatter about the glass's.", "atoms_in_the_cell": {"Al": 21, "N": 23, "O": 37, "Si": 20}, "structure": {"method": "A learned potential's quench, last relaxed in r²SCAN+rVV10 by our DFT code.", "cubic_cell_side_angstrom": 10.558, "positions_angstrom": {"Al": [[4.45, 5.54, 4.79], [9.97, 9.27, 5.57], [8.93, 6.94, 0.81], [4.93, 4.37, 7.82], [9.37, 0.69, 3.13], [8.92, 3.52, 7.09], [1.97, 8.26, 0.16], [5.11, 1.47, 3.98], [7.16, 10.15, 4.38], [9.63, 3.72, 2.46], [0.22, 8.3, 2.78], [2.06, 7.41, 5.09], [8.28, 5.14, 9.17], [3.91, 4.88, 0.36], [8.85, 0.33, 8.07], [7.99, 6.61, 6.39], [0.49, 2.39, 4.81], [1.35, 4.43, 6.32], [4.93, 9.02, 0.89], [1.39, 3.17, 1.05], [2.07, 4.66, 3.19]], "N": [[5.37, 4.33, 3.79], [9.29, 0.75, 9.89], [3.15, 3.93, 1.84], [7.4, 6.08, 4.7], [7.36, 2.54, 0.48], [5.32, 2.65, 7.07], [8.74, 8.75, 0.29], [2.37, 8.9, 7.76], [6.23, 10.32, 0.6], [10.2, 9.98, 7.25], [2.57, 3.24, 7.11], [4.49, 8.3, 2.54], [3.8, 4.34, 9.24], [5.32, 1.97, 2.26], [3.4, 8.73, 5.2], [7.88, 4.16, 2.74], [2.99, 6.23, 3.76], [3.55, 9.04, 10.34], [0.02, 10.14, 2.06], [0.71, 9.33, 9.93], [6.92, 7.53, 7.56], [4.83, 9.41, 7.67], [9.38, 7.1, 2.6]], "O": [[4.74, 5.43, 6.44], [9.93, 2.94, 0.87], [8.99, 7.76, 5.41], [6.3, 7.92, 10.16], [7.27, 8.59, 3.56], [1.6, 1.73, 1.93], [1.58, 3.76, 4.58], [0.97, 0.77, 4.34], [3.79, 6.46, 0.96], [2.89, 10.28, 2.95], [9.71, 6.1, 9.85], [8.67, 5.28, 7.4], [3.22, 0.67, 6.6], [9.77, 2.39, 3.59], [9.01, 10.36, 4.57], [5.54, 4.4, 1.13], [1.77, 7.82, 1.93], [1.47, 6.09, 5.96], [7.71, 0.71, 2.56], [7.52, 3.65, 5.65], [4.38, 7.03, 8.71], [1.04, 4.89, 8.23], [6.4, 5.3, 8.85], [7.37, 9.9, 8.65], [5.28, 10.3, 4.06], [3.84, 2.26, 4.8], [7.09, 9.87, 6.14], [8.09, 1.81, 7.18], [0.14, 7.49, 7.95], [10.42, 3.24, 6.27], [8.87, 3.43, 9.02], [1.56, 3.01, 9.9], [1.68, 6.68, 10.0], [6.65, 1.46, 4.88], [0.64, 4.51, 2.18], [7.83, 5.4, 0.42], [0.71, 8.49, 4.49]], "Si": [[7.28, 9.33, 10.26], [8.91, 2.34, 10.31], [4.73, 3.54, 2.38], [8.23, 7.36, 3.89], [5.98, 6.9, 8.79], [6.75, 2.27, 6.26], [2.32, 3.77, 8.72], [7.05, 4.53, 4.18], [6.61, 1.22, 1.42], [3.32, 7.13, 2.32], [0.7, 9.04, 8.22], [10.0, 9.97, 0.25], [6.46, 9.16, 7.38], [1.47, 0.45, 2.81], [3.44, 9.65, 6.64], [4.0, 9.35, 3.75], [3.76, 8.58, 8.76], [7.16, 4.11, 1.21], [0.55, 6.3, 8.95], [3.73, 2.21, 6.42]]}}, "density": {"method": "The volume that VASP's r²SCAN+rVV10 gave after the learned potential's quench.", "known_error": "It was 4% from the measured density (root mean square) in 45 oxide glasses and dense films.", "g_per_cm3": 2.88}, "thermal_conductivity": {"method": "Calculated by the harmonic theory of Allen and Feldman, in r²SCAN+rVV10 without spin, by our plane-wave PAW DFT code. That relaxed the cell's atoms again at its volume, to 0.003 eV/Å, and found its force constants by perturbation theory, at 500 eV and Γ. They were interpolated to 4×4×4 wavevectors, with the long-ranged forces of the Born charges. A mode's diffusivity sums its couplings to the others by the heat flux, and we gave that sum's delta function a Gaussian's standard deviation of 1.6 meV, which is four spacings of the lower half of the modes. The modes have Bose–Einstein statistics, and the structure is frozen at every temperature. Anharmonicity, the long free paths of sound waves, any electrons' heat and a film's interfaces are left out.", "known_error": "It usually reads low, and it failed its check on films. For about 55 bulk oxide glasses at room temperature, it gave a median 0.8 of the measured value, and 0.65 to 1.1 for eight in ten. About a quarter of those were measured as diffusivities, which we multiplied by our own heat capacities. For 19 oxide and nitride films the median was 0.8 too, but that range was 0.5 to 1.6, and it predicted the changes between one laboratory's films no better than assuming none. In–Zn and In–Ga–Zn oxides read 0.45 to 0.75, and no oxide of Hf or Zr could be checked. Other temperatures are nearly unchecked, and the cold values can be much lower still, as Si₃N₄'s was at 100 K.", "cautions": ["Some of these results are doubtful; see the notes after them."], "at_300_k_w_per_m_k": 1.27, "along_x_y_and_z_at_300_k_w_per_m_k": [1.17, 1.22, 1.42], "by_temperature_w_per_m_k": {"100 K": 0.504, "150 K": 0.787, "200 K": 1.0, "250 K": 1.16, "300 K": 1.27, "400 K": 1.43, "500 K": 1.52, "600 K": 1.57}, "notes_on_the_results": {"cautions": ["In this cell, halving or doubling the Gaussian changes the value at 100 K by 13%."]}}, "dielectric_response": {"method": "Perturbation theory in r²SCAN+rVV10 by our DFT code, on a shifted 2×2×2 mesh, with the ions' part from the harmonic modes at Γ. One soft mode can dominate that part in a cell.", "known_error": "These weren't themselves checked against measurements. In 356 oxide cells both constants were a median 2% above those of a method in VASP, whose static constant erred by about 25% against measured oxides. That one was 1.6 to 1.8 times too high for five of nine films with much La or Zr, and only 0.4 to 0.6 of the four highest measured constants, those of Nb₂O₅, SrTa₂O₆, LaLuO₃ and a bismuth borate.", "electronic_dielectric_constant": 3.1, "static_dielectric_constant": 7.56, "mean_born_charges_e": {"Al": 2.79, "N": -2.2, "O": -1.9, "Si": 3.13}}, "run_times": ["r²SCAN+rVV10 relaxation, perturbation theory with a field and Allen–Feldman sums in our DFT code (101 atoms): 332 s on 16 vCPUs (AMD EPYC)."]}